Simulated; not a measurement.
{"formula": "Ge5Si11", "space_group": "P1", "property": "elastic stiffness", "method": {"name": "r²SCAN, from the stresses under strains of about 1% with the atoms relaxed, at 0 K", "program": "dft", "known_error": "In our tests of r²SCAN on semiconductors and insulators without moments, the bulk modulus was typically 6% from the measured one (167 crystals), and the shear modulus 4%, mostly too high (57)."}, "notes": ["The constants are the independent ones, in Voigt's notation, with x along a and y in the plane of a and b.", "The first three moduli are a polycrystal's, as Hill's means of Reuss's and Voigt's bounds, and they give the sound speeds and the Debye temperature. The hydrostatic bulk modulus is a single crystal's, in the limit of zero pressure. The minimum conductivity is Cahill's estimate of what vibrations alone would carry in the same solid fully disordered, at high temperature, and isn't the crystal's.", "An elastically stable crystal can still have unstable vibrations."], "structure": {"cell": {"a": 6.746, "b": 10.303, "c": 10.304, "alpha": 81.78, "beta": 83.73, "gamma": 70.9}, "sites": [["Ge", "1a", 0, 0, 0], ["Ge", "1a", 0.0012, 0.2508, 0.2502], ["Ge", "1a", 0.0026, 0.8747, 0.3741], ["Ge", "1a", 0.3693, 0.6746, 0.7389], ["Ge", "1a", 0.3714, 0.4253, 0.4812], ["Ge", "1a", 0.3719, 0.0438, 0.6136], ["Ge", "1a", 0.4946, 0.4347, 0.6924], ["Ge", "1a", 0.5025, 0.1852, 0.4356], ["Ge", "1a", 0.8723, 0.7317, 0.5513], ["Ge", "1a", 0.8784, 0.3564, 0.674], ["Si", "1a", 0.0007, 0.6251, 0.1264], ["Si", "1a", 0.0001, 0.375, 0.8794], ["Si", "1a", 0.3711, 0.2931, 0.8656], ["Si", "1a", 0.3738, 0.547, 0.1103], ["Si", "1a", 0.3793, 0.17, 0.2312], ["Si", "1a", 0.3799, 0.7965, 0.3584], ["Si", "1a", 0.379, 0.9192, 0.9876], ["Si", "1a", 0.4967, 0.8105, 0.562], ["Si", "1a", 0.4994, 0.3132, 0.0637], ["Si", "1a", 0.4984, 0.0608, 0.8182], ["Si", "1a", 0.5018, 0.9369, 0.188], ["Si", "1a", 0.502, 0.5654, 0.3093], ["Si", "1a", 0.5016, 0.6868, 0.9424], ["Si", "1a", 0.8707, 0.2367, 0.0467], ["Si", "1a", 0.8692, 0.9836, 0.7971], ["Si", "1a", 0.8729, 0.8577, 0.1716], ["Si", "1a", 0.8732, 0.4874, 0.2966], ["Si", "1a", 0.874, 0.608, 0.9261], ["Si", "1a", 0.878, 0.1089, 0.4239], ["Si", "1a", 0.9922, 0.7503, 0.7564], ["Si", "1a", 0.9958, 0.4991, 0.4983], ["Si", "1a", 0.9956, 0.1209, 0.6269]], "relaxed_in": "r²SCAN", "starting_structure": "a calculated one from the Open Quantum Materials Database"}, "values": {"bulk_modulus_GPa": 89.2, "shear_modulus_GPa": 65.3, "young_modulus_GPa": 158, "poisson_ratio": 0.21, "elastically_stable": true, "elastic_constants_GPa": {"C11": 184, "C12": 37.5, "C13": 46.1, "C22": 191, "C23": 39.5, "C33": 182, "C44": 61.9, "C55": 68.5, "C66": 59.7, "C14": -1.8, "C15": -2.6, "C16": -13.1, "C24": 6.9, "C25": -5.0, "C26": 1.5, "C34": -5.0, "C35": 7.7, "C36": 11.5, "C45": 11.5, "C46": -5.0, "C56": -1.9}, "density_g_per_cm3": 3.34, "hydrostatic_bulk_modulus_GPa": 89.2, "bulk_modulus_bounds_GPa": [89.2, 89.2], "shear_modulus_bounds_GPa": [63.8, 66.9], "universal_anisotropy_index": 0.25, "bulk_over_shear_modulus": 1.36, "young_moduli_along_x_y_z_GPa": [164, 176, 160], "linear_compressibilities_along_x_y_z_per_TPa": [3.73, 3.74, 3.75], "longitudinal_sound_speed_km_per_s": 7.26, "transverse_sound_speed_km_per_s": 4.42, "mean_sound_speed_km_per_s": 4.89, "debye_temperature_K": 528, "minimum_lattice_thermal_conductivity_W_per_m_K": 1.2}, "ground_state": {"method": "r²SCAN", "program": "dft", "energy_above_hull_meV_per_atom": 7, "magnetic_order": "none"}, "notes_on_the_results": {"notes": ["The remaining notes are on the crystal's structure and ground state.", "At its size, the gap in r²SCAN is typically 20 to 40% too narrow, by our tests, and can be under half the real one."]}, "run_times": {"this_property": ["r²SCAN relaxation in a fixed cell for the elastic constants, 3 runs (32 atoms, 96 k-points, 4 steps): 76 to 88 s each on 16 vCPUs (AMD EPYC), summing to 4.2 min.", "r²SCAN relaxation in a fixed cell for the elastic constants, 9 runs (32 atoms, 96 k-points, 4 steps): 7 s each on one H100 GPU, summing to 63 s.", "Together these used 66 vCPU-minutes and 63 s of an H100."]}}